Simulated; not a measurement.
{"step": "H2O* → OH* + H*", "face": "Rh(111)", "about": "Part of a network of reactions for the thermal atomic layer deposition of Rh on itself. The slab was cut from the crystal at rev-vdW-DF2's lattice (a = 3.811 Å), and is 6.6 Å thick, with its lowest 50% of atoms held. In rev-vdW-DF2's tests of this slab with Cl, CO and an adatom, a finer k-mesh than the energies' moved an energy of adsorption by up to 0.01 eV (0.6%), a wider cell (where the site was the same) by 0.04 eV (2.1%), and more held layers by 0.06 eV (3.0%), where the percentages are of those energies' mean size. The clean slab has no moment in rev-vdW-DF2, but r²SCAN+rVV10 has a magnetic state that is 3 meV an atom lower, which isn't used.", "method": "Plane-wave PAW DFT in our DFT code. rev-vdW-DF2 made the structures and vibrations, from starts that learned potentials proposed, and r²SCAN+rVV10, optB88-vdW and RPBE are single points on those structures. optB88-vdW is close kin to rev-vdW-DF2, so their agreement shows little, and RPBE has no dispersion, so it binds large fragments too weakly. A star marks what is adsorbed. Each fragment is alone in its cell on a clean face, where a film that grows is crowded and rough. Energies are electronic, with no zero-point energy unless they say so. The slab is Rh64, with its lowest 32 atoms held, in a cell of 1.01 nm² by 22.5 Å, with a dipole correction. Its k-mesh is 2×2 shifted for structures and 3×3 shifted for energies, which are extrapolated from a Gaussian smearing of 0.2 eV. Each energy had a search for lower electronic states. rev-vdW-DF2's also tested for a magnet, and the other methods have spin only where it found one. Wavenumbers are with the slab held still, so by the reduced mass the stretch of a bond to one of its atoms is too low, by up to about half where that atom is much the lighter. Reactants and products are each at their lowest found, and apart, from runs that aren't among those timed here. Free molecules and solids were relaxed in rev-vdW-DF2 too, in cells and meshes of their own, and each method has one cutoff for them and the slab. Atoms count as bonded within 1.22 times the sum of their covalent radii plus 0.1 Å, and hollows of different stacking aren't told apart.", "search": "The learned potential PET-MAD began 18 scans and 40 guesses with the bonds half made, and refined the lowest, which it also tried at 24 other places. Another learned potential climbed from 32 copies of the lowest tops. DFT tried 2 of the lowest paths, and a lower one may exist. Moves between sites and conformers are taken to be faster than the step. One calculator jumped between all these structures, which is the likely cause of any warning on its trajectory's energy.", "known_errors": ["Against 15 barriers of small molecules on Ru, Rh, Ir and NiAl, derived from measurements (three are those of functionals that match molecular beams, one of them RPBE), the mean absolute error was 0.41 eV (46% of the mean size) in rev-vdW-DF2, 0.50 (55%) in r²SCAN+rVV10, 0.35 (39%) in optB88-vdW and 0.16 (18%) in RPBE. On average rev-vdW-DF2 put the 7 from the gas 0.56 eV (77%) too low, the 5 splittings on the surface 0.29 eV (31%) too low and the 3 recombinations 0.28 eV (22%) too high. In rev-vdW-DF2, 29 differences between them of over 0.2 eV (0.87 on average) were 58% off, and 86% had the right sign. So rev-vdW-DF2 missed our pass mark (0.2 eV and 25%, with differences under 50% off and 85% right in sign). RPBE met it. Trends between faces are barely tested. No measured case had a halogen, a precursor or a large ligand, or was on Mo or a silicide.", "A random 162 steps were searched again on PET-MAD alone, about three times as hard and from another seed. In rev-vdW-DF2 its top was over 0.1 eV lower (about 14% of a typical barrier) in 24, and that much higher in 11. Only 10 of the lower ones were converged saddles that lead to the products, and those were at most 0.5 eV lower.", "As a test of the program alone, VASP made r²SCAN+rVV10 single points on the same structures for 1099 steps of smaller fragments without spin. Its barriers differed from our DFT code's by a mean 0.004 eV (0.6% of their mean size), and by at most 0.03."], "outcome": "The top is a saddle that was converged on DFT's forces, with a negative curvature along its mode. DFT relaxations from its two sides gave the structures before and after it. Those could stop at 0.05 eV/Å, so either may be a shelf and no true minimum.", "top_above_the_reactants_eV": {"rev-vdW-DF2": 0.92, "r²SCAN+rVV10": 0.97, "optB88-vdW": 0.95, "RPBE": 1.01, "range": "0.09 eV, 9% of their mean size (0.05 eV without RPBE)"}, "top_above_the_free_molecule_eV": {"rev-vdW-DF2": 0.41, "r²SCAN+rVV10": 0.32, "optB88-vdW": 0.44, "RPBE": 0.93, "range": "0.61 eV, 116% of their mean size (0.12 eV without RPBE)", "signs": "agree"}, "reaction_energy_eV": {"rev-vdW-DF2": -0.03, "r²SCAN+rVV10": -0.17, "optB88-vdW": 0.01, "RPBE": 0.24, "range": "0.41 eV, 364% of their mean size (0.18 eV without RPBE)", "signs": "differ, but only by RPBE's"}, "rates": {"about": "By transition-state theory, at kT/h over the highest in free energy of the top and the two sides, with no tunnelling, diffusion or count of equivalent paths. Where two fragments meet, a constant is per site, and is to be multiplied by both coverages. The adsorbate's atoms vibrate harmonically on a rigid slab, with imaginary modes and those under 50 cm⁻¹ raised to that, which understates the entropy of what is loosely bound.", "°C": [200, 300, 400], "forward": {"rev-vdW-DF2_zero_point_change_to_the_top_eV": -0.21, "rev-vdW-DF2_prefactor_over_the_top_at_300_°C_per_s": "9.7e+11", "log10_rate_constant_per_s": {"rev-vdW-DF2": [4.4, 5.8, 6.7], "r²SCAN+rVV10": [3.9, 5.4, 6.4], "optB88-vdW": [4.1, 5.5, 6.5], "RPBE": [3.5, 5.0, 6.1], "range": [0.9, 0.8, 0.6], "range_without_RPBE": [0.5, 0.4, 0.3]}}, "backward": {"rev-vdW-DF2_zero_point_change_to_the_top_eV": -0.08, "rev-vdW-DF2_prefactor_over_the_top_at_300_°C_per_s": "2.8e+13", "log10_rate_constant_per_s": {"rev-vdW-DF2": [4.0, 5.8, 7.0], "r²SCAN+rVV10": [2.0, 4.1, 5.5], "optB88-vdW": [4.1, 5.8, 7.0], "RPBE": [6.0, 7.3, 8.3], "range": [4.0, 3.2, 2.8], "range_without_RPBE": [2.1, 1.7, 1.5]}}, "from_the_gas": {"about": "Of an ideal gas that is trapped at every collision, and then either leaves or takes this step, on 15 sites a nm².", "collisions_per_site_and_s_at_10_Pa": [19000.0, 17000.0, 16000.0], "log10_chance_per_collision": {"rev-vdW-DF2": [-5.6, -5.0, -4.6], "r²SCAN+rVV10": [-4.7, -4.2, -3.9], "optB88-vdW": [-5.9, -5.2, -4.7], "RPBE": [-11.1, -9.6, -8.4], "range": [6.4, 5.4, 4.5], "range_without_RPBE": [1.2, 1.0, 0.8]}}}, "in_rev-vdW-DF2": {"apart": {"H2O*": "O to 1 Rh", "H*": "H to 3 Rh", "OH*": "O to 3 Rh"}, "along_the_path": {"before": {"eV_against_the_top_on_the_structures_mesh": -0.91, "parting_O1–H3_Å": 0.98, "bonded": "O to 1 Rh"}, "top": {"eV_against_the_top_on_the_structures_mesh": 0.0, "parting_O1–H3_Å": 1.53, "bonded": "O to 1 Rh; H to 2 Rh"}, "after": {"eV_against_the_top_on_the_structures_mesh": -0.96, "parting_O1–H3_Å": 4.4, "bonded": "O to 2 Rh; H to 3 Rh"}}, "at_the_top": {"bonds_to_the_slab_Å": {"O1–Rh(s)": [2.06], "H3–Rh(s)": [1.8, 1.99]}, "own_bonds_Å": {"O1–H2": 0.98}, "bader_charge_e": -0.29, "bader_charges_e": {"O1": -0.94, "H2": 0.53, "H3": 0.12}, "work_function_eV": {"clean": 5.43, "with_it": 5.41}, "d_band_centre_of_the_bonded_atoms_when_clean_eV": -1.77, "largest_move_of_a_slab_atom_Å": 0.07, "wavenumbers_cm-1": "895i 113 143 305 432 639 734 846 3577", "structure_Å": "O1 0.00 0.00 2.05; H2 -0.31 -0.84 2.44; H3 -1.21 0.47 1.24; Rh(s) 0.47 -0.35 0.07; Rh(s) -2.29 -0.34 0.04; Rh(s) -0.92 2.02 0.02"}}, "notes": ["No barrier was sought between the gas and its adsorbed state."], "run_times": ["a search for a fragment's poses with the learned potential PET-MAD (67 atoms): 63 s on 16 vCPUs (AMD EPYC).", "a search for a step's saddles with the learned potential PET-MAD (67 atoms): 324 s on 16 vCPUs (AMD EPYC).", "rev-vdW-DF2 search for a saddle and its ends in our DFT code, with the learned potential PET-MAD choosing the steps (67 atoms): 475 s on 16 vCPUs (AMD EPYC).", "rev-vdW-DF2 relaxation of a slab in our DFT code (64 atoms): 27 s on 16 vCPUs (AMD EPYC).", "rev-vdW-DF2 single point on a slab in our DFT code, with a search for lower electronic states, 3 runs (64 to 67 atoms): 21 to 254 s each on 16 vCPUs (AMD EPYC).", "r²SCAN+rVV10 single point on a slab in our DFT code, with a search for lower electronic states, 2 runs (64 to 67 atoms): 103 to 126 s each on 16 vCPUs (AMD EPYC).", "optB88-vdW single point on a slab in our DFT code, with a search for lower electronic states, 2 runs (64 to 67 atoms): 38 to 43 s each on 16 vCPUs (AMD EPYC).", "RPBE single point on a slab in our DFT code, with a search for lower electronic states, 2 runs (64 to 67 atoms): 26 to 52 s each on 16 vCPUs (AMD EPYC).", "searches for saddles and their ends with a learned potential, and not DFT (67 atoms): 24 s on one shared H100.", "rev-vdW-DF2 force constants of an adsorbate by finite differences in our DFT code (67 atoms): 174 s on 16 vCPUs (AMD EPYC)."]}